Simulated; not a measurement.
{"formula": "YAsS3", "space_group": "Ama2", "property": "phonon spectrum", "method": {"name": "harmonic phonons by finite displacements in r²SCAN+rVV10", "program": "The DFT code for the forces and phonopy 4.13 for the dynamical matrices, with our own scripts for the force constants, their interpolation and the sums", "known_error": "In our tests of r²SCAN on insulators without moments, the highest optical frequency at Γ, without any longitudinal shift, was typically 1.3% from the measured one (91 crystals) and the entropy at 298 K 1.2% (62), with nine in ten within about 6 and 4%, but one soft polar mode was 30% too low. Those tests had phonopy's usual interpolation, and not this one, which hasn't been tested against measurement. It's least sure for the softest sound waves, which it can make too stiff or too soft, and so for the displacements, above all in layers, chains or molecules."}, "notes": ["The force constants are from frozen waves at 6 distinct wavevectors, on a superlattice that is at least 10 Å across.", "The LO–TO splitting is from Born charges and ε∞ found by perturbation theory with r²SCAN.", "The optical frequencies at Γ are without the shift of the longitudinal modes.", "The sums over the modes are given whether or not the crystal survives to each temperature, and leave out anharmonicity and thermal expansion.", "An instability between the calculated wavevectors could be missed, as could a weak one to a uniform strain.", "The Debye temperature is that of a Debye spectrum with the same mean frequency, and can lie far from the usual one, which rests on the sound waves.", "Wavevectors q are in the reciprocal axes of the conventional cell.", "The remaining notes are on the crystal's structure and ground state.", "The gap in r²SCAN+rVV10 is typically 20 to 30% too narrow, by our tests."], "values": {"has_imaginary_modes": false, "highest_frequency_cm-1": 375, "optical_frequencies_at_gamma_cm-1": [48, 63, 65, 80, 85, 95, 103, 116, 124, 136, 149, 155, 170, 193, 208, 245, 263, 283, 284, 285, 287, 313, 316, 331, 362, 369, 370], "highest_longitudinal_frequency_at_gamma_cm-1": 374, "frequencies_at_zone_boundary_cm-1": {"q = (1/2, 0, 0)": [23, 23, 43, 43, 70, 70, 84, 84, 92, 92, 118, 118, 135, 135, 178, 178, 193, 193, 266, 266, 286, 286, 292, 292, 314, 314, 365, 365, 370, 370], "q = (0, 1/2, 1/2)": [26, 50, 52, 56, 67, 79, 94, 95, 97, 111, 125, 139, 151, 157, 177, 180, 196, 223, 230, 254, 282, 285, 304, 308, 315, 339, 348, 358, 371, 374], "q = (1/2, 1/2, 1/2)": [28, 43, 50, 69, 72, 79, 84, 85, 105, 114, 126, 141, 150, 159, 180, 180, 194, 214, 233, 254, 281, 286, 304, 313, 317, 341, 342, 359, 373, 373], "q = (0, 0, 1)": [41, 44, 73, 74, 82, 92, 100, 105, 116, 118, 140, 152, 161, 164, 176, 183, 213, 227, 230, 241, 288, 288, 314, 320, 334, 342, 348, 365, 372, 374], "q = (1/2, 0, 1)": [44, 44, 58, 58, 90, 90, 113, 113, 124, 124, 140, 140, 162, 162, 187, 187, 207, 207, 238, 238, 288, 288, 318, 318, 335, 335, 360, 360, 373, 373]}, "dispersion_cm-1": {"(ζ, 0, 0)": {"ζ = 0": [0, 0, 0, 49, 63, 65, 80, 85, 95, 103, 116, 124, 136, 155, 160, 170, 193, 208, 263, 265, 284, 285, 287, 301, 313, 316, 362, 367, 369, 370], "ζ = 1/4*": [14, 16, 38, 47, 51, 75, 83, 85, 94, 96, 118, 121, 137, 141, 173, 173, 191, 203, 264, 265, 285, 286, 287, 298, 314, 315, 363, 366, 369, 370], "ζ = 1/2": [23, 23, 43, 43, 70, 70, 84, 84, 92, 92, 118, 118, 135, 135, 178, 178, 193, 193, 266, 266, 286, 286, 292, 292, 314, 314, 365, 365, 370, 370]}, "(0, ζ, 0)": {"ζ = 0": [0, 0, 0, 48, 63, 65, 80, 86, 95, 103, 116, 124, 141, 149, 155, 175, 193, 208, 245, 263, 283, 284, 287, 313, 314, 331, 344, 362, 369, 374], "ζ = 1/2*": [35, 45, 61, 67, 72, 80, 96, 98, 106, 114, 119, 142, 143, 162, 167, 179, 201, 210, 235, 248, 285, 287, 303, 315, 335, 336, 349, 351, 368, 375], "ζ = 1": [41, 44, 73, 74, 82, 92, 100, 105, 116, 118, 140, 152, 161, 164, 176, 183, 213, 227, 230, 241, 288, 288, 314, 320, 334, 342, 348, 365, 372, 374]}, "(0, 0, ζ)": {"ζ = 0": [0, 0, 0, 48, 63, 65, 80, 85, 95, 103, 116, 124, 136, 149, 155, 170, 194, 208, 245, 263, 283, 284, 285, 307, 316, 331, 347, 362, 370, 374], "ζ = 1/2*": [46, 46, 54, 60, 72, 79, 98, 103, 103, 116, 128, 144, 146, 152, 157, 180, 202, 205, 237, 246, 287, 288, 305, 312, 331, 333, 350, 353, 369, 374], "ζ = 1": [41, 44, 73, 74, 82, 92, 100, 105, 116, 118, 140, 152, 161, 164, 176, 183, 213, 227, 230, 241, 288, 288, 314, 320, 334, 342, 348, 365, 372, 374]}}, "density_of_states": {"bin_width_cm-1": 20, "percent_of_modes": [0, 3, 7, 8, 8, 7, 6, 7, 5, 5, 3, 3, 4, 0, 7, 7, 5, 7, 7]}, "mean_frequency_cm-1": 196, "mean_frequency_by_element_cm-1": {"Y": 144, "As": 168, "S": 222}, "debye_temperature_of_the_mean_frequency_K": 375, "widest_gap_cm-1": 15, "branch_groups": [{"branches": 20, "range_cm-1": [0, 266], "kinetic_energy_percent": {"S": 50, "Y": 28, "As": 22}}, {"branches": 10, "range_cm-1": [281, 375], "kinetic_energy_percent": {"S": 79, "As": 16}}], "zero_point_energy_meV_per_atom": 36.4, "vibrational_free_energy_meV_per_atom": {"50 K": 36, "100 K": 31, "200 K": 13, "298 K": -16, "600 K": -147, "1000 K": -379}, "vibrational_entropy_J_per_K_mol_atoms": {"50 K": 4.4, "100 K": 11.7, "200 K": 23.9, "298 K": 32.5, "600 K": 49.1, "1000 K": 61.7}, "isochoric_heat_capacity_J_per_K_mol_atoms": {"50 K": 7.2, "100 K": 14.1, "200 K": 20.6, "298 K": 22.7, "600 K": 24.4, "1000 K": 24.7}, "isochoric_specific_heat_at_298_K_J_per_g_K": 0.437, "mean_on_site_force_constant_N_per_m": {"Y": 136, "As": 184, "S": 116}, "rms_displacement_along_one_axis_at_298_K_Å": {"Y": 0.107, "As": 0.125, "S": 0.141}, "rms_displacement_along_one_axis_at_0_K_Å": {"Y": 0.042, "As": 0.048, "S": 0.061}, "rms_displacement_by_axis_at_298_K_Å": {"Y": {"a": 0.097, "b": 0.11, "c": 0.113}, "As": {"a": 0.12, "b": 0.113, "c": 0.141}, "S": {"a": 0.122, "b": 0.149, "c": 0.15}}}, "structure": {"cell": {"a": 10.147, "b": 7.558, "c": 7.006}, "sites": [["Y", "4a", 0, 0, 0], ["As", "4b", 0.25, 0.1793, 0.3726], ["S", "4b", 0.25, 0.3858, 0.6089], ["S", "8c", 0.0794, 0.2913, 0.2028]], "relaxed_in": "r²SCAN+rVV10", "starting_structure": "a calculated one from the Alexandria database"}, "ground_state": {"method": "r²SCAN+rVV10", "program": "dft", "energy_above_hull_meV_per_atom": 82, "magnetic_order": "none"}, "notes_on_the_results": {"notes": ["For the interpolation, each force constant, apart from the dipoles' part, which is summed by Ewald's method, is shared among its pair's periodic images, with weights that fall as the seventh power of their distance, and the shares are then adjusted to meet Born and Huang's conditions of rotational invariance and zero stress. That leaves the modes at the superlattice's own wavevectors as they were calculated.", "The zone's boundary is listed only where a wave doubles the cell. The softest mode there has 42% of its kinetic energy on Y, 36% on S and 21% on As.", "The dispersion's lines are in the reciprocal axes of the conventional cell, and run from Γ up to the wave that doubles the primitive cell. A point with * is interpolated, which is least sure for the lowest branches, and can make a real mode imaginary, or an imaginary one real. At ζ = 0 the longitudinal modes have their shift for that direction."]}, "run_times": {"this_property": ["r²SCAN+rVV10 single point (10 atoms, 128 k-points): 21 s on 4 vCPUs (AMD EPYC).", "r²SCAN+rVV10 single point, 75 runs: from 8 s (10 atoms, 128 k-points) to 24 s (20 atoms, 64 k-points) on 16 vCPUs (AMD EPYC), summing to 21 min.", "r²SCAN DFPT permittivity and Born charges with their ground state (10 atoms, 72 k-points, further k-points of its own for the field's response): 30 s on 16 vCPUs (AMD EPYC).", "phonopy, phonon spectrum and thermal properties from given force constants (10 atoms): 2 s on 4 vCPUs (AMD EPYC).", "phonopy, phonon spectrum and thermal properties from given force constants (10 atoms): 7 s on 1 vCPU (Intel Xeon).", "phonopy, phonon density of states from given force constants (10 atoms): 2 s on 1 vCPU (Intel Xeon).", "phonopy, phonon dispersion from given force constants (10 atoms): 1 s on 1 vCPU (Intel Xeon).", "Together these used 5.7 vCPU-hours."]}}